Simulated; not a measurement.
{"formula": "Sr2GaSi3", "space_group": "Pmm2", "property": "electric field gradients and quadrupole couplings", "method": {"name": "r²SCAN", "program": "dft", "known_error": "In our tests on 74 crystals, 83 quadrupole couplings of various elements lay typically 10% from the measured ones, and within 25% four times in five, though small ones can be far off."}, "notes": ["The gradients are for atoms at rest. Vzz is the tensor's principal value of largest size. A coupling is the size of eQVzz/h, for the isotope's tabulated quadrupole moment Q (Stone, IAEA, INDC(NDS)-0833, 2021). A site's number counts its element's sites in the structure's order."], "caution": "Some of these results are doubtful; see the notes after them.", "values": {"sites": {"Sr1": {"Vzz_1e21_V_per_m2": -1.07, "asymmetry": 0.55, "isotope": "87Sr", "quadrupole_coupling_size_MHz": 7.91, "highest_NQR_line_MHz": 1.29}, "Sr2": {"Vzz_1e21_V_per_m2": 0.99, "asymmetry": 0.08, "isotope": "87Sr", "quadrupole_coupling_size_MHz": 7.29, "highest_NQR_line_MHz": 1.21}, "Ga": {"Vzz_1e21_V_per_m2": -0.29, "asymmetry": 0.98, "isotope": "69Ga", "quadrupole_coupling_size_MHz": 1.21, "highest_NQR_line_MHz": 0.693}, "Si1": {"Vzz_1e21_V_per_m2": 2.52, "asymmetry": 0.99}, "Si2": {"Vzz_1e21_V_per_m2": -2.59, "asymmetry": 0.67}, "Si3": {"Vzz_1e21_V_per_m2": -2.03, "asymmetry": 0.59}}}, "structure": {"cell": {"a": 4.189, "b": 4.713, "c": 7.067}, "sites": [["Sr", "1a", 0, 0, 0], ["Sr", "1c", 0.5, 0, 0.4885], ["Ga", "1b", 0, 0.5, 0.6628], ["Si", "1b", 0, 0.5, 0.3208], ["Si", "1d", 0.5, 0.5, 0.1636], ["Si", "1d", 0.5, 0.5, 0.8304]], "relaxed_in": "r²SCAN", "starting_structure": "a calculated one from the Alexandria database"}, "ground_state": {"method": "r²SCAN", "program": "dft", "energy_above_hull_meV_per_atom": 26, "magnetic_order": "none"}, "notes_on_the_results": {"notes": ["At Ga, a coarser mesh of k-points changes the gradient by 20%.", "By Löwdin's projections, Ga's p orbital along the axis of Vzz holds 0.73 electrons, and the two across it 0.81 each on average. These counts move charge from anions to cations, so they compare only between sites with like neighbours, and to about 0.03 electron. In our tests an imbalance of under 0.2 electron followed the gradient poorly.", "At Sr1, Sr2, Si1, Si2 and Si3, a coarser mesh of k-points may change the gradient by up to a quarter, or by 0.04 × 10²¹ V/m² where it is small.", "Where the asymmetry is near 1, Vzz's sign and axis say little."]}, "run_times": {"this_property": ["r²SCAN single point with electric field gradients (6 atoms, 2,912 k-points): 27 s on 16 vCPUs (AMD EPYC).", "r²SCAN single point with electric field gradients (6 atoms, 1,320 k-points): 36 s on 4 vCPUs (AMD EPYC).", "r²SCAN single point (6 atoms, 630 k-points): 27 s on 4 vCPUs (AMD EPYC).", "Together these used 11 vCPU-minutes."]}}